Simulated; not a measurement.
{"formula": "Na2Gd2Ti3O10", "space_group": "I4/mmm", "property": "refractive index and optical absorption", "method": {"name": "r²SCAN by independent particles, moved to HSE06's gap, without excitons, local fields, phonons or spin–orbit coupling", "program": "dft", "known_error": "We have no test on magnets, and in our tests on 54 other crystals with direct gaps over 1.2 eV, it missed the refractive index measured below the gap by 3% on average."}, "notes": ["In a magnet one shift for all transitions is crude, and those within an ion's own shell, which colour many such crystals, are missing. r²SCAN misplaces the f levels of Gd, so the transitions from or to them are unreliable.", "The onsets share the error of HSE06's gap. In our tests on 25 oxides of early transition metals to which it gave 2 to 4 eV, HSE06 missed the measured gap, mostly an edge of absorption, by 0.4 eV on average, and was usually too wide.", "The remaining notes are on the crystal's structure and ground state.", "The gap in r²SCAN is typically 20 to 30% too narrow, by our tests.", "r²SCAN can choose the wrong magnetic order, or give one to a crystal that really has none."], "values": {"refractive_index_at_long_wavelengths": 2.11, "electronic_permittivity": 4.44, "refractive_index_at_589_nm": 2.17, "refractive_index_at_589_nm_by_polarisation": {"across c": 2.16, "along c": 2.19}, "birefringence_at_long_wavelengths": 0.036, "birefringence_at_589_nm": 0.033, "abbe_number": 26, "onset_of_direct_absorption_at_1_per_μm_eV": 4.55, "onset_above_band_gap_eV": 0.88, "onset_of_direct_absorption_at_10_per_μm_eV": 4.79, "direct_absorption_at_589_nm_per_μm": 0, "efficiency_of_an_ideal_solar_cell_0.5_μm_thick_by_direct_absorption_percent": 0.0}, "structure": {"cell": {"a": 3.796, "c": 28.355}, "sites": [["Na", "4e", 0, 0, 0.2878], ["Gd", "4e", 0, 0, 0.4245], ["Ti", "2a", 0, 0, 0], ["Ti", "4e", 0, 0, 0.146], ["O", "4c", 0, 0.5, 0], ["O", "4e", 0, 0, 0.0675], ["O", "4e", 0, 0, 0.2077], ["O", "8g", 0, 0.5, 0.1306]], "relaxed_in": "r²SCAN", "starting_structure": "a calculated one from the Materials Project"}, "ground_state": {"method": "r²SCAN", "program": "dft", "energy_above_hull_meV_per_atom": 77, "magnetic_order": "antiferromagnetic"}, "notes_on_the_results": {"notes": ["Every transition is moved up by 1.11 eV, which makes the least direct gap 3.67 eV, as in HSE06. That is also its band gap.", "The transition across r²SCAN's least direct gap is forbidden or nearly so: its Kane energy 2|p|²/m is under 0.01 eV. The first transition at that point whose mean Kane energy is 1 eV or more lies 1.00 eV higher.", "Direct absorption that is under 1 per μm, but can still matter in a thick piece, begins at the least direct gap of 3.67 eV.", "Some polarisation reaches 1 per μm at 4.06 eV, and at 4.72 eV all of them do, a spread of 0.67 eV. By axis, it is first reached at 4.06 eV across c and 4.72 eV along c. In between, the strongest absorption falls back to 0.93 per μm, at 4.40 eV.", "Up to 11 eV, the mean ε₂, smoothed, has peaks of 5.9 at 6.8 eV and 6.7 at 7.8 eV."]}, "run_times": {"this_property": ["HSE06 single point with band energies (34 atoms, 20 k-points, bands at 4 k-points, spin-polarised): 2.1 min on 16 vCPUs (AMD EPYC).", "r²SCAN single point with independent-particle optics, 2 runs (34 atoms, 100 k-points, spin-polarised): 52 s (1 k-point for the optics, 129 empty bands) and 51 min (171 empty bands) on 16 vCPUs (AMD EPYC).", "Together these used 14 vCPU-hours."]}}